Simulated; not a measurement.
{"formula": "Mn2PdPt9", "space_group": "P4/mmm", "property": "electric field gradients and quadrupole couplings", "method": {"name": "r²SCAN", "program": "dft", "known_error": "In our tests on 74 crystals, none a known magnet or with a U, 83 quadrupole couplings lay typically 10% from the measured ones, but small ones can be far off, and in four salts with nearly degenerate d orbitals Fe's Mössbauer splittings were mostly 1.6 to 3 times too large."}, "notes": ["Spin–orbit coupling is left out, which can move the gradients at and beside Pt. In our tests it moved some heavy elements' by next to nothing, and Bi's in Bi₂Se₃ by over half.", "The gradients are those of the magnetic state, whose order, uneven filling of the orbitals or slight distortion can give a site a gradient or an asymmetry that the structure's symmetry forbids.", "The remaining notes are on the crystal's structure and ground state.", "r²SCAN can give a metal moments that are too large, or that the real one lacks, and can choose the wrong order."], "caution": "Some of these results are doubtful; see the notes after them.", "structure": {"cell": {"a": 3.918, "c": 11.751}, "sites": [["Mn", "2g", 0, 0, 0.3328], ["Pd", "1a", 0, 0, 0], ["Pt", "1c", 0.5, 0.5, 0], ["Pt", "2e", 0, 0.5, 0.5], ["Pt", "2h", 0.5, 0.5, 0.3352], ["Pt", "4i", 0, 0.5, 0.1698]], "relaxed_in": "r²SCAN", "starting_structure": "a calculated one from the Alexandria database"}, "values": {"sites": null}, "ground_state": {"method": "r²SCAN", "program": "dft", "energy_above_hull_meV_per_atom": 0, "magnetic_order": "antiferromagnetic"}, "notes_on_the_results": {"notes": ["The gradients are for atoms at rest. Vzz is the tensor's principal value of largest size, in 10²¹ V/m², and η its asymmetry. A site's number counts its element's sites in the structure's order. None is given as a value, since a gradient at Pt didn't settle.", "The gradient at Pt1 didn't settle, since its Vzz of about +1.63 changes by 0.42 on a coarser mesh of k-points.", "At Pt2, Vzz = −6.89 at right angles to c and η = 0.10.", "At Pt3, Vzz = −6.02 along c and η = 0.", "At Pt4, Vzz = +1.67 along c and η = 0.59. A coarser mesh of k-points changes it by 15%.", "By Löwdin's projections, Pt2's d orbitals hold 9.01 electrons, and dxy + dx²−y² − (dxz + dyz)/2 − dz² is +0.10, with z along the axis of Vzz; Pt3's d orbitals hold 8.99 electrons, and dxy + dx²−y² − (dxz + dyz)/2 − dz² is +0.10, with z along the axis of Vzz; Pt4's d orbitals hold 8.99 electrons, and dxy + dx²−y² − (dxz + dyz)/2 − dz² is −0.04, with z along the axis of Vzz. These counts move charge from anions to cations, so they compare only between sites with like neighbours, and to about 0.03 electron. A positive imbalance makes Vzz more positive, but uneven p orbitals, which aren't counted, often outweigh it.", "Vzz at other sites: Mn −0.29, Pd −2.03.", "At another element's site that isn't called unsure, a coarser mesh of k-points may change the gradient by up to a quarter, or by 0.04 × 10²¹ V/m² where it is small."]}, "run_times": {"this_property": ["r²SCAN single point with electric field gradients, 2 runs (12 atoms, spin-polarised, 800 eV cutoff): 3.0 min (486 k-points) and 6.0 min (1,024 k-points) on 16 vCPUs (Intel Xeon).", "r²SCAN single point (12 atoms, 486 k-points, spin-polarised): 71 s on 16 vCPUs (Intel Xeon).", "Together these used 2.7 vCPU-hours."]}}